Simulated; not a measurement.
{"formula": "Ti3TaNb4", "space_group": "Immm", "property": "electric field gradients and quadrupole couplings", "method": {"name": "r²SCAN", "program": "dft", "known_error": "In our tests on 74 crystals, none a known magnet or with a U, 83 quadrupole couplings lay typically 10% from the measured ones, but small ones can be far off, and in four salts with nearly degenerate d orbitals Fe's Mössbauer splittings were mostly 1.6 to 3 times too large."}, "notes": ["The gradients are for atoms at rest. Vzz is the tensor's principal value of largest size. A coupling is the size of eQVzz/h, for the isotope's tabulated quadrupole moment Q (Stone, IAEA, INDC(NDS)-0833, 2021). A site's number counts its element's sites in the structure's order.", "Spin–orbit coupling is left out, which can move the gradients at and beside Ta. In our tests it moved some heavy elements' by next to nothing, and Bi's in Bi₂Se₃ by over half.", "The gradients are those of the magnetic state, whose order, uneven filling of the orbitals or slight distortion can give a site a gradient or an asymmetry that the structure's symmetry forbids. Where it makes a site's atoms differ, the largest is given. An NQR line leaves out the hyperfine field of that order, which would split it.", "The remaining notes are on the crystal's structure and ground state.", "r²SCAN can give a metal moments that are too large, or that the real one lacks, and can choose the wrong order."], "caution": "Some of these results are doubtful; see the notes after them.", "structure": {"cell": {"a": 4.714, "b": 4.548, "c": 13.23}, "sites": [["Ti", "2a", 0, 0, 0], ["Ti", "4j", 0.5, 0, 0.3763], ["Ta", "2c", 0.5, 0.5, 0], ["Nb", "4i", 0, 0, 0.253], ["Nb", "4j", 0.5, 0, 0.1295]], "relaxed_in": "r²SCAN", "starting_structure": "a calculated one from the Alexandria database"}, "values": {"sites": {"Ti1": {"Vzz_1e21_V_per_m2": -1.31, "asymmetry": 0.35, "isotope": "49Ti", "quadrupole_coupling_size_MHz": 7.82, "highest_NQR_line_MHz": 1.65}, "Ti2": {"Vzz_1e21_V_per_m2": 1.34, "asymmetry": 0.7, "isotope": "49Ti", "quadrupole_coupling_size_MHz": 7.98, "highest_NQR_line_MHz": 1.62}, "Ta": {"Vzz_1e21_V_per_m2": -1.18, "asymmetry": 0.56, "isotope": "181Ta", "quadrupole_coupling_size_MHz": 90.2, "highest_NQR_line_MHz": 18.7}, "Nb1": {"Vzz_1e21_V_per_m2": 2.89, "asymmetry": 0.93, "Vzz_axis": "along b", "isotope": "93Nb", "quadrupole_coupling_size_MHz": 22.4, "highest_NQR_line_MHz": 3.45}, "Nb2": {"Vzz_1e21_V_per_m2": -1.73, "asymmetry": 0.73, "Vzz_axis": "along a", "isotope": "93Nb", "quadrupole_coupling_size_MHz": 13.4, "highest_NQR_line_MHz": 2.13}}}, "ground_state": {"method": "r²SCAN", "program": "dft", "energy_above_hull_meV_per_atom": 44, "magnetic_order": "ferromagnetic"}, "notes_on_the_results": {"notes": ["By Löwdin's projections, Nb1's d orbitals hold 4.48 electrons, and dxy + dx²−y² − (dxz + dyz)/2 − dz² is −0.04, with z along the axis of Vzz; Nb2's d orbitals hold 4.51 electrons, and dxy + dx²−y² − (dxz + dyz)/2 − dz² is +0.04, with z along the axis of Vzz. These counts move charge from anions to cations, so they compare only between sites with like neighbours, and to about 0.03 electron. A positive imbalance makes Vzz more positive, but uneven p orbitals, which aren't counted, often outweigh it.", "At Ti1, Ti2 and Ta, a coarser mesh of k-points may change the gradient by up to a quarter, or by 0.04 × 10²¹ V/m² where it is small.", "Where the asymmetry is near 1, Vzz's sign and axis say little."]}, "run_times": {"this_property": ["r²SCAN single point with electric field gradients, 2 runs (8 atoms, spin-polarised): 77 s (1,536 k-points) and 81 s (3,000 k-points) on 16 vCPUs.", "r²SCAN single point (8 atoms, 648 k-points, spin-polarised): 57 s on 16 vCPUs (Intel Xeon).", "Together these used 57 vCPU-minutes."]}}